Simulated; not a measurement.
{"material": "Al on CdZnTe₂(001)", "family": "semiconductors under one contact", "design": {"semiconductor": "CdZnTe2", "face": "(001)", "contact": "Al"}, "name": "Al on CdZnTe₂(001)", "semiconductor": "CdZnTe2", "semiconductor_face": "(001)", "contact": "Al", "contact_structure": "fcc", "contact_space_group": "Fm-3m", "spin": "none, so any magnetic order is left out", "terminating_element": null, "segregated_element": null, "method": "Periodic cells of alternating semiconductor and contact, each with two interfaces and its own orientation of the contact, which takes the strain. The learned potential PET-MAD chose each cell's endings and arrangement. Our DFT code then relaxed all but the semiconductor's middle in r²SCAN (PAW, 480 eV). A barrier joins r²SCAN's Fermi level to the bulk's HSE06 band edges through the electrostatic potential in that middle, with spin–orbit coupling in the valence edge. It and the interface energy are means of the cell's two interfaces. The interface energy is against the bulk semiconductor and the strained contact, whose strain energy is the learned potential's, at the chemical potentials given, which are in the middle of any range that is left free, and against the pure element for any added atoms. That with no reservoir has each cell at the potentials that favour it least, of those that the two crystals allow with the difference between the two mixed elements held as given. A relaxation has settled once its forces are under 0.12 eV/Å and the next step promises under 0.03 eV, or once they are under 0.35 eV/Å and two steps have gained under 0.03 eV.", "check_against_measurements": {"summary": "The calculated electron barriers were compared with 84 published values, for cleanly laid metals and a few silicides on 16 semiconductors, and their difference between two semiconductors under one contact was 0.42 eV off (root mean square), or 0.38 eV without two partly finished cases. Diamond, SiC, GaN and ZnO were then set aside, as their barriers had been 0.6 to 1.2 eV off in separate checks of changing the contact, and on the other eleven it was 0.30 eV off, against 0.58 eV for predicting none, with barriers that were 0.16 eV too low on average, and nearly 0.4 eV on ZnS, ZnTe and CdTe. The difference between two contacts on one III–V crystal was worse than predicting none, and so was that between two nitrides or other such compounds on Si or Ge. On Ge, counting a later comparison, six of the seven contacts that were calculated under 0.35 eV measure 0.49 to 0.60. The ordered alloys, InAs, GaSb, AlSb, AlP, BP, BAs, BeTe, CdSe, the polar faces of CdS, compound contacts on any of these but Si and Ge, hole barriers, interface energies and the effect of changing the face are unchecked.", "properties": {"electron barrier": {"bar": "missed, with an error in a change of 0.42 eV, against a bar of 0.40 and 1.50 for predicting no change, once two partly finished cases are counted", "least_change_taken_as_resolved": "0.45 eV"}}, "failed": {"a barrier's change between two contacts on one III–V crystal": "an error in a change of 0.22 eV, against a bar of 0.40 and 0.17 for predicting no change", "a barrier's change between two nitrides or other such compounds on Si or Ge": "an error in a change of 0.36 eV, against a bar of 0.40 and 0.26 for predicting no change"}}, "notes": ["every interface is clean and at 0 K; the search lets the outer 3 to 4 Å of each crystal mix, which for a reactive metal can take up most or all of the contact, as that may be only 11 Å thick", "the search is short and can miss the lowest arrangement, and the barriers have no image lowering or band bending", "the k-mesh is shifted to leave out the zone's centre, so states at a band's very edge aren't sampled; a negative barrier means that the Fermi level lies in the band, and its size is rough", "VASP supplied the band edges' small steps from the k-mesh to the true extrema, and the spin–orbit shift", "the two mixed elements' chemical potentials differ as the energies of formation of CdTe and ZnTe do, or as nearly as the contact allows", "CdZnTe₂ is an ordered crystal, which stands for the alloy with equal parts", "a parent compound's calculated gap is 0.2 to 0.4 eV too narrow, so this crystal's is probably narrower than the real alloy's"], "caution": "Some of these results are doubtful; see the notes after them.", "electron_barrier_eV": 0.83, "hole_barrier_eV": 0.65, "hse06_band_gap_eV": 1.48, "interface_energy_J_per_m2": 0.82, "interface_energy_with_no_reservoir_J_per_m2": 1.26, "values_are": "means over the cells", "cells_without_a_result": 0, "barrier_standard_error_eV": 0.43, "barrier_standard_error_is": "from the difference between a cell's two interfaces", "chemical_potentials_against_the_elements_eV": {"Cd": -0.56, "Zn": -0.56, "Te": -0.56, "Al": 0.0}, "cells": [{"contact_face": "(100)", "contact_strains_percent": [0.1, 0.1], "area_angstrom2": 39.9, "formula": "Al30Cd8Te20Zn8", "electron_barrier_eV": 0.83, "hole_barrier_eV": 0.65, "interface_energy_J_per_m2": 0.82, "rough_electron_barriers_at_the_semiconductors_upper_and_lower_faces_from_the_field_in_its_middle_eV": [0.4, 1.26], "k_mesh": [4, 4, 1], "largest_force_eV_per_angstrom": 0.093, "relaxation_settled": true, "thickest_mixed_layer_angstrom": 1.6, "contact_atoms": 30, "contact_atoms_over_3.6_angstrom_from_the_semiconductors": 23, "structure_from_the_learned_potential": {"lattice_angstrom": [[4.468, 4.468, 0.0], [-4.468, 4.468, 0.0], [1.429, 2.504, 43.587]], "species": ["Al", "Al", "Al", "Al", "Al", "Al", "Al", "Te", "Te", "Al", "Te", "Te", "Cd", "Cd", "Te", "Te", "Zn", "Zn", "Te", "Te", "Cd", "Cd", "Te", "Te", "Zn", "Zn", "Te", "Te", "Cd", "Cd", "Te", "Te", "Zn", "Zn", "Te", "Te", "Cd", "Cd", "Te", "Te", "Zn", "Zn", "Te", "Te", "Al", "Al", "Al", "Al", "Al", "Al", "Al", "Al", "Al", "Al", "Al", "Al", "Al", "Al", "Al", "Al", "Al", "Al", "Al", "Al", "Al", "Al"], "cartesian_positions_angstrom": [[0.906, 6.192, -19.251], [-0.908, 1.21, -19.169], [1.225, 3.241, -18.906], [-1.181, 4.39, -18.817], [-0.799, 7.644, -17.919], [-3.345, 5.293, -17.518], [-2.198, 2.634, -16.982], [0.03, 6.76, -15.481], [0.077, 2.188, -15.451], [4.422, 4.476, -13.883], [-2.149, 4.471, -12.801], [2.096, 4.471, -12.76], [-2.23, 6.694, -11.044], [-2.227, 2.248, -11.04], [0.003, 2.238, -9.302], [0.0, 6.694, -9.303], [-0.001, -0.003, -7.851], [0.001, 4.466, -7.843], [2.234, 4.468, -6.376], [-2.234, 4.468, -6.376], [2.234, 2.234, -4.653], [2.234, 6.702, -4.653], [0.0, 6.702, -2.929], [0.0, 2.234, -2.929], [0.0, 0.0, -1.464], [0.0, 4.468, -1.464], [2.234, 4.468, 0.0], [-2.234, 4.468, 0.0], [2.234, 2.234, 1.724], [2.234, 6.702, 1.724], [0.0, 6.702, 3.447], [0.0, 2.234, 3.447], [0.0, 0.0, 4.912], [0.0, 4.468, 4.912], [2.234, 4.468, 6.376], [-2.234, 4.468, 6.376], [2.196, 2.231, 8.086], [2.291, 6.705, 8.086], [0.008, 6.694, 9.757], [0.008, 2.224, 9.89], [0.09, 4.535, 11.276], [4.389, 4.38, 11.28], [-2.226, 4.464, 12.703], [2.239, 4.464, 12.857], [1.405, 2.083, 14.37], [-1.368, 2.412, 14.388], [-2.219, 4.471, 16.308], [-1.341, 7.139, 16.359], [1.371, 6.265, 16.366], [0.395, 3.683, 16.381], [-0.369, 0.789, 16.383], [2.252, 4.467, 18.353], [1.348, 1.813, 18.358], [0.506, 8.022, 18.383], [-0.467, 5.391, 18.394], [-1.318, 2.665, 18.364], [0.461, 3.583, 20.384], [-0.408, 0.894, 20.364], [-1.35, 7.151, 20.414], [-2.204, 4.476, 20.381], [1.357, 6.258, 20.411], [-1.272, 2.639, 22.358], [2.241, 4.46, 22.354], [1.362, 1.775, 22.501], [0.444, 8.073, 22.358], [-0.438, 5.434, 22.433]]}, "structure_relaxed_in_r2scan": {"lattice_angstrom": [[4.468, 4.468, 0.0], [-4.468, 4.468, 0.0], [1.25, 2.49, 43.784]], "species": ["Al", "Al", "Al", "Al", "Al", "Al", "Al", "Te", "Te", "Al", "Te", "Te", "Cd", "Cd", "Te", "Te", "Zn", "Zn", "Te", "Te", "Cd", "Cd", "Te", "Te", "Zn", "Zn", "Te", "Te", "Cd", "Cd", "Te", "Te", "Zn", "Zn", "Te", "Te", "Cd", "Cd", "Te", "Te", "Zn", "Zn", "Te", "Te", "Al", "Al", "Al", "Al", "Al", "Al", "Al", "Al", "Al", "Al", "Al", "Al", "Al", "Al", "Al", "Al", "Al", "Al", "Al", "Al", "Al", "Al"], "cartesian_positions_angstrom": [[0.91, 6.151, -19.244], [-0.84, 1.254, -19.124], [1.368, 3.187, -18.868], [-1.146, 4.284, -18.886], [-0.686, 7.702, -17.839], [-3.278, 5.282, -17.452], [-2.293, 2.689, -16.937], [-0.029, 6.692, -15.43], [0.016, 2.176, -15.468], [4.387, 4.456, -13.88], [-2.193, 4.471, -12.791], [2.065, 4.468, -12.755], [-2.252, 6.696, -11.034], [-2.248, 2.241, -11.036], [-0.016, 2.242, -9.296], [-0.016, 6.698, -9.298], [-0.003, 0.001, -7.852], [-0.001, 4.471, -7.844], [2.234, 4.468, -6.376], [-2.234, 4.468, -6.376], [2.234, 2.234, -4.653], [2.234, 6.702, -4.653], [0.0, 6.702, -2.929], [0.0, 2.234, -2.929], [0.0, 0.0, -1.464], [0.0, 4.468, -1.464], [2.234, 4.468, 0.0], [-2.234, 4.468, 0.0], [2.234, 2.234, 1.724], [2.234, 6.702, 1.724], [0.0, 6.702, 3.447], [0.0, 2.234, 3.447], [0.0, 0.0, 4.912], [0.0, 4.468, 4.912], [2.234, 4.468, 6.376], [-2.234, 4.468, 6.376], [2.243, 2.229, 8.08], [2.337, 6.706, 8.083], [0.059, 6.708, 9.749], [0.065, 2.239, 9.872], [0.16, 4.546, 11.25], [4.477, 4.403, 11.255], [-2.136, 4.483, 12.689], [2.323, 4.451, 12.824], [1.346, 2.073, 14.308], [-1.403, 2.325, 14.246], [-2.292, 4.496, 16.249], [-1.413, 7.17, 16.336], [1.353, 6.303, 16.277], [0.355, 3.7, 16.357], [-0.414, 0.824, 16.344], [2.194, 4.477, 18.402], [1.291, 1.782, 18.407], [0.418, 8.037, 18.436], [-0.495, 5.376, 18.439], [-1.372, 2.689, 18.431], [0.415, 3.553, 20.458], [-0.478, 0.889, 20.446], [-1.394, 7.143, 20.473], [-2.262, 4.466, 20.444], [1.316, 6.236, 20.477], [-1.344, 2.646, 22.534], [2.179, 4.455, 22.52], [1.268, 1.783, 22.696], [0.391, 8.036, 22.471], [-0.52, 5.398, 22.552]]}}], "notes_on_the_results": {"notes": ["in cell 1 the two interfaces together are rich in the semiconductor's anions, as the search could choose among a face's endings and add atoms; a real contact with fewer to draw on could have another barrier", "in its cell the two crystals have mixed, so the interface isn't abrupt: the barrier there is that of the mixed layer found, and not of the contact's own crystal and face, and the interface energy includes the heat of that reaction, as far as this thin cell and short search let it go", "the search could add or remove atoms at the chemical potentials given, as if from a reservoir, and the interface energy includes what that gained; had the two crystals been their only source, with pure elements left over or the alloy's proportions shifted, the same cells would give 1.26 J/m², or less if those elements reacted in turn", "along (001) this ordered alloy is a stack of pure planes, and the search tried only three of each face's four endings, so which parent compound's layer meets the contact, and a surplus of up to a plane, may come from that limit or from only a slight preference"]}, "run_times": ["structure search with the learned potential PET-MAD (66 atoms): 406 s on 16 vCPUs (AMD EPYC).", "r²SCAN relaxation in our DFT code (66 atoms): 153 s on 16 vCPUs (Intel Xeon).", "r²SCAN single point in our DFT code (66 atoms): 115 s on 16 vCPUs (AMD EPYC)."]}